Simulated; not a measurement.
{"formula": "YbFeB4", "space_group": "Pbam", "property": "relaxed structure and formation energy", "method": {"name": "r²SCAN", "program": "our DFT code", "known_error": "On magnetic metals in our tests, it missed measured formation enthalpies by 0.08 eV per atom and volumes by 2% on average."}, "notes": ["A learned potential took the relaxation's first steps, and DFT finished it. No distortion of lower symmetry was looked for, except any that an order of spins or orbitals brings, so the crystal may be unstable against one.", "The hull is built from a list of measured and predicted phases of these elements, in the same method. Most of those were relaxed by a learned potential and then loosely by DFT, which in a few left the potential's cell as it was.", "In our tests the cohesive energies of 22 transition metals missed by 0.4 eV per atom on average, and a compound carries its elements' errors in proportion.", "The states at the Fermi level are averaged over about 0.1 eV.", "A label such as B1 counts that element's sites, in the structure's order.", "Our list of phases has no other structure of this formula, so none was compared.", "r²SCAN binds trivalent Yb too weakly, by about 0.6 eV for each Yb atom beyond its usual error, and divalent YbCl₂ by 0.4, in our tests against measurement. It also puts Yb's filled 4f levels too high, which narrows the gap of a compound of divalent Yb or closes it. r²SCAN puts the magnetic metals Cr, Fe and Co too low in energy beside many of their compounds, so one that has been made can seem unstable, most of all where that element is among its competing phases. In our tests, the formation energies of CoSb, Co₂P, Zr₂Co, HfCo₂, FeGe, FeSi and Cr₃Si lay about 0.1 to 0.2 eV per atom above measured ones, but those of Pt's alloys with Cr or Fe (CrPt₃, FePt, FePt₃ and Fe₃Pt) lay about as far below.", "r²SCAN can give a metal moments that are too large, or that the real one lacks, and can choose the wrong order."], "caution": "Some of these results are doubtful; see the notes after them.", "structure": {"cell": {"a": 5.864, "b": 11.35, "c": 3.307}, "sites": [["Yb", "4g", 0.1273, 0.1503, 0], ["Fe", "4g", 0.1291, 0.4155, 0], ["B", "4h", 0.0251, 0.6913, 0.5], ["B", "4h", 0.1133, 0.5471, 0.5], ["B", "4h", 0.1376, 0.9679, 0.5], ["B", "4h", 0.2185, 0.816, 0.5]], "relaxed_in": "r²SCAN", "before_relaxation": {"source": "a calculated one from the Materials Project", "space_group": "Pbam", "cell": {"a": 5.891, "b": 11.404, "c": 3.326}, "sites": [["Yb", "4g", 0.1262, 0.151, 0], ["Fe", "4g", 0.1269, 0.4171, 0], ["B", "4h", 0.0247, 0.6904, 0.5], ["B", "4h", 0.1123, 0.5464, 0.5], ["B", "4h", 0.1387, 0.9677, 0.5], ["B", "4h", 0.2209, 0.8175, 0.5]]}}, "values": {"formation_energy_eV_per_atom": -0.54, "energy_above_hull_meV_per_atom": 0, "cohesive_energy_eV_per_atom": 5.78, "band_gap_eV": 0.0, "states_at_fermi_level_per_eV_per_atom": 0.33, "unenhanced_sommerfeld_coefficient_mJ_per_K2_per_mol_of_atoms": 0.78, "density_g_per_cm3": 8.21, "volume_Å3_per_atom": 9.17, "magnetic_order": "antiferromagnetic", "kind_of_order_is_decided_in_this_method": true, "net_moment_μB_per_formula_unit": 0.0, "formation_energy_with_spin_orbit_eV_per_atom": -0.559, "band_gap_with_spin_orbit_eV": 0.0, "states_at_fermi_level_with_spin_orbit_per_eV_per_atom": 0.55, "dimensions_of_bonding": 3, "is_polar": false, "nearest_neighbours_Å": {"B–B": 1.71, "Fe–B": 2.19, "Yb–B": 2.53}, "neighbours": {"Yb": "14 B at 2.53 to 2.67 Å, 4 Fe (1 at 3.01, 2 at 3.02 and 1 at 3.04 Å) and 2 Yb at 3.31 Å", "Fe": "10 B at 2.19 to 2.24 Å, 1 Fe at 2.44 Å and 4 Yb (1 at 3.01, 2 at 3.02 and 1 at 3.04 Å)", "B1": "3 B (1 at 1.72, 1 at 1.80 and 1 at 1.81 Å), 2 Fe at 2.24 Å and 4 Yb (2 at 2.60 and 2 at 2.67 Å)", "B2": "3 B (1 at 1.71 and 2 at 1.72 Å), 4 Fe (2 at 2.22 and 2 at 2.23 Å) and 2 Yb at 2.53 Å", "B3": "3 B (1 at 1.72, 1 at 1.77 and 1 at 1.79 Å), 2 Fe at 2.23 Å and 4 Yb (2 at 2.64 and 2 at 2.65 Å)", "B4": "3 B (1 at 1.79, 1 at 1.80 and 1 at 1.81 Å), 2 Fe at 2.19 Å and 4 Yb (2 at 2.64 and 2 at 2.66 Å)"}, "lowest_mixture_of_other_formulas": [{"formula": "YbB4", "space_group": "P4/mbm", "share_of_atoms": 0.606, "formation_energy_eV_per_atom": -0.585, "structure_is_from": "the Materials Project"}, {"formula": "Fe2B", "space_group": "I4/mcm", "share_of_atoms": 0.227, "formation_energy_eV_per_atom": -0.243, "structure_is_from": "the Materials Project"}, {"formula": "Yb3FeB7", "space_group": "Cmcm", "share_of_atoms": 0.167, "formation_energy_eV_per_atom": -0.51, "structure_is_by_analogy": true}], "energy_above_that_mixture_meV_per_atom": -46}, "notes_on_the_results": {"notes": ["One compound that might be among its lowest competing phases, Yb₂FeB₆ (structure by analogy, space group Pbam, with 36 atoms in its primitive cell), went uncalculated, so the energy above the hull may be too low.", "The values with spin–orbit coupling rest on a further run, with no atom moved and the spins started along c. All the others leave it out. In our tests on six compounds, our DFT code and VASP differed by 0.01 eV per atom on average in the coupling's effect on the formation energy. The coupling's change in the states at the Fermi level is so large that it may come from a sharp peak in the density of states, and is then unreliable.", "The formation energy is relative to fcc Yb, ferromagnetic bcc Fe and α-rhombohedral B.", "The relaxed crystal is itself among the listed phases, one from the Materials Project, and the Materials Project or the COD lists a sample in its space group."]}, "run_times": {"relaxation_and_ground_state": ["The learned potential PET-OMat, first guess at the structure, which DFT may not use (24 atoms): 14 s on 4 vCPUs (Intel Xeon).", "Our DFT code, r²SCAN single point (24 atoms, 40 k-points, spin-polarised): 89 s on 4 vCPUs (AMD EPYC).", "Our DFT code, r²SCAN single point, 22 runs: from 12 s (24 atoms, 216 k-points, light settings) to 6.6 min (24 atoms, 216 k-points, spin-polarised, light settings) on 16 vCPUs (AMD EPYC), summing to 55 min.", "Our DFT code, r²SCAN single point, 3 runs (48 atoms, spin-polarised, light settings): from 9.3 min (96 k-points) to 14 min (108 k-points) on 32 vCPUs (AMD EPYC), summing to 34 min.", "Our DFT code, r²SCAN relaxation, 4 runs (spin-polarised): from 4.0 min (24 atoms, 180 k-points, 6 steps) to 10 min (24 atoms, 162 k-points, 13 steps) on 16 vCPUs (AMD EPYC), summing to 29 min.", "Our DFT code, r²SCAN single point, with its SCF unconverged, 2 runs (48 atoms, spin-polarised, light settings): 5.8 min (108 k-points) and 6.8 min (96 k-points) on 16 vCPUs (AMD EPYC).", "Our DFT code, r²SCAN single point with band energies (48 atoms, 216 k-points, bands at 110 k-points, spin-polarised): 5.6 min on 16 vCPUs (AMD EPYC).", "Our DFT code, r²SCAN single point with density of states (48 atoms, 75 k-points, 600-point k-mesh for the density of states, spin-polarised): 2.3 min on 16 vCPUs (AMD EPYC).", "Our DFT code, r²SCAN+SOC single point with density of states (48 atoms, 75 k-points, 600-point k-mesh for the density of states): 53 min on 16 vCPUs (AMD EPYC).", "Together these used 60 vCPU-hours."]}}